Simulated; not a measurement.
{"formula": "Rb3AlF7", "space_group": "P4/mbm", "property": "relaxed structure and formation energy", "method": {"name": "r²SCAN", "program": "dft", "known_error": "On oxides and halides in our tests, it missed measured formation enthalpies by 0.07 eV per atom and volumes by 1% on average. Its competing phases and elements may have used any of our builds. Put on one zero, their energies agreed within 0.13 meV per atom in nine of ten, but about one magnetic run in fifty ended in another state."}, "notes": ["A learned potential took the relaxation's first steps, and DFT finished it. No distortion of lower symmetry was looked for, except any that an order of spins or orbitals brings, so the crystal may be unstable against one.", "The hull is built from a list of measured and predicted phases of these elements, in the same method. Most of those were relaxed by a learned potential and then loosely by DFT, which in a few left the potential's cell as it was.", "The states at the Fermi level are averaged over about 0.1 eV.", "A label such as Rb1 counts that element's sites, in the structure's order.", "The formation energy is relative to bcc Rb, fcc Al and F₂ molecules.", "Our list of phases has no other structure of this formula, so none was compared.", "r²SCAN can give a metal moments that are too large, or that the real one lacks, and can choose the wrong order."], "caution": "Some of these results are doubtful; see the notes after them.", "values": {"formation_energy_eV_per_atom": -3.061, "energy_above_hull_meV_per_atom": 56, "cohesive_energy_eV_per_atom": 4.15, "band_gap_eV": 0.0, "states_at_fermi_level_per_eV_per_atom": 0.96, "unenhanced_sommerfeld_coefficient_mJ_per_K2_per_mol_of_atoms": 2.26, "density_g_per_cm3": 3.74, "volume_Å3_per_atom": 16.79, "magnetic_order": "ferromagnetic", "kind_of_order_is_decided_in_this_method": false, "net_moment_μB_per_formula_unit": 1.0, "dimensions_of_bonding": 3, "is_polar": false, "nearest_neighbours_Å": {"Al–F": 1.79, "Rb–F": 2.8}, "neighbours": {"Rb1": "6 F (2 at 2.96 and 4 at 2.97 Å) [RbF₆ octahedron; 8 more F at 3.45 Å]", "Rb2": "10 F at 2.80 to 2.97 Å", "Al": "6 F (2 at 1.79 and 4 at 1.81 Å) [AlF₆ octahedron]", "F1": "6 Rb (4 at 2.88 and 2 at 2.96 Å)", "F2": "1 Al at 1.79 Å and 4 Rb at 2.97 Å", "F3": "1 Al at 1.81 Å and 3 Rb (1 at 2.80 and 2 at 2.94 Å)"}, "shortest_distances_of_other_pairs_Å": {"Rb–Al": 3.62}, "lowest_mixture_of_other_formulas": [{"formula": "Rb3AlF6", "space_group": "I4/m", "share_of_atoms": 0.455, "formation_energy_eV_per_atom": -3.421, "structure_is_from": "OQMD"}, {"formula": "Rb2AlF5", "space_group": "P4/mmm", "share_of_atoms": 0.364, "formation_energy_eV_per_atom": -3.515, "structure_is_by_analogy": true}, {"formula": "RbF3", "space_group": "R-3m", "share_of_atoms": 0.182, "formation_energy_eV_per_atom": -1.562, "structure_is_from": "our own calculations"}], "energy_above_that_mixture_meV_per_atom": 56}, "structure": {"cell": {"a": 7.901, "c": 5.917}, "sites": [["Rb", "2a", 0, 0, 0], ["Rb", "4h", 0.1863, 0.6863, 0.5], ["Al", "2d", 0, 0.5, 0], ["F", "2b", 0, 0, 0.5], ["F", "4g", 0.1606, 0.6606, 0], ["F", "8k", 0.3883, 0.8883, 0.2204]], "relaxed_in": "r²SCAN", "before_relaxation": {"source": "a calculated one from the Alexandria database", "space_group": "P4/mbm", "cell": {"a": 8.125, "c": 5.985}, "sites": [["Rb", "2a", 0, 0, 0], ["Rb", "4h", 0.1885, 0.6885, 0.5], ["Al", "2d", 0, 0.5, 0], ["F", "2b", 0, 0, 0.5], ["F", "4g", 0.158, 0.658, 0], ["F", "8k", 0.3895, 0.8895, 0.2202]]}}, "notes_on_the_results": {"notes": ["The relaxed crystal is itself among the listed phases, one from Alexandria.", "The magnetic order is undecided, since the lowest states are too close to rank with confidence.", "Its Fermi level lies less than 0.1 eV below a gap of about 7.8 eV, with 2 holes between them for every 22 atoms. The crystal's carriers and moments are those of holes in its anions' p bands. A functional without exact exchange spreads such holes too far, and so can a hybrid on the same symmetric structure. A real crystal would probably trap them, on single anions or in bonds between two, and not be a magnetic metal."]}, "run_times": {"relaxation_and_ground_state": ["The learned potential PET-MAD, first guess at the structure, which DFT may not use (22 atoms): 7 s on 4 vCPUs (AMD EPYC).", "r²SCAN single point, 3 runs (22 atoms): from 16 s (72 k-points, light settings) to 27 s (72 k-points, spin-polarised, light settings) on 4 vCPUs (Intel Xeon), summing to 66 s.", "r²SCAN single point, 10 runs (spin-polarised): from 8 s (22 atoms, 72 k-points, light settings) to 2.0 min (88 atoms, 24 k-points, light settings) on 16 vCPUs (Intel Xeon), summing to 5.9 min.", "r²SCAN relaxation, 2 runs (22 atoms, 175 k-points, spin-polarised, 4 steps): 18 to 32 s each on 16 vCPUs (Intel Xeon).", "r²SCAN single point with band energies, 2 runs (22 atoms, 250 k-points, spin-polarised): 22 s (bands at 12 k-points) and 28 s (bands at 88 k-points) on 16 vCPUs (Intel Xeon).", "Together these used 2.1 vCPU-hours."]}}